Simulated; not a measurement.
{"formula": "Na2MgSiO4", "space_group": "Pna2_1", "property": "lattice thermal conductivity", "of": {"temperature_K": 600}, "method": {"name": "the phonons' Boltzmann equation with three-phonon, four-phonon and isotope scattering, and wave-like tunnelling between branches, on forces from r²SCAN", "program": "The DFT code, phono3py 4.13 and FourPhonon 1.3, with our own scripts for the force constants", "known_error": "In our tests near 300 K, some in PBEsol, crystals that were too anharmonic for this method or had imaginary modes came out at 0.3 to 4 times the measured value."}, "notes": ["An element's sites are numbered in the order in which the structure lists them.", "Wavevectors q are in the reciprocal axes of the conventional cell.", "The remaining notes are on the crystal's structure and ground state.", "The gap in r²SCAN is typically 20 to 30% too narrow, by our tests."], "caution": "Some of these results are doubtful; see the notes after them.", "structure": {"cell": {"a": 10.91, "b": 5.267, "c": 7.038}, "sites": [["Na", "4a", 0.0892, 0.237, 0], ["Na", "4a", 0.1572, 0.7088, 0.2461], ["Mg", "4a", 0.1577, 0.6979, 0.75], ["Si", "4a", 0.0939, 0.194, 0.498], ["O", "4a", 0.0526, 0.7473, 0.9696], ["O", "4a", 0.111, 0.8875, 0.5273], ["O", "4a", 0.1444, 0.338, 0.6884], ["O", "4a", 0.1707, 0.2778, 0.3074]], "relaxed_in": "r²SCAN", "starting_structure": "a measured one from the Crystallography Open Database"}, "values": {"conductivity_W_per_m_K": null}, "ground_state": {"method": "r²SCAN", "program": "dft", "energy_above_hull_meV_per_atom": 0, "magnetic_order": "none"}, "notes_on_the_results": {"notes": ["The conductivity isn't settled, since the calculation gives its phonons a mean width of 14.3% of their frequencies, which is too wide for the method, whose limit is 8%. That width may be the method's error, since the crystal has stiff bonds, with phonons up to 1003 cm⁻¹, and where such bonds swing, as in a molecular ion, this method can overstate four-phonon scattering. Without four-phonon scattering, whose calculated rates are unsure once they are so high, the mean width would be 5.7%. The fitted force constants give no imaginary phonon.", "The solution itself came to 1.34 W/(m K), as a mean over directions. That and the figures below may be far off, and count as no values. In our tests, crystals that were too anharmonic mostly came out at 0.4 to 0.9 times their measured conductivities, but CuI at 4 times. The force constants were fitted to the forces in 70 randomly displaced supercells, with Born charges found by perturbation theory with r²SCAN.", "By direction, the solution came to 1.19 W/(m K) along a, 1.20 along b and 1.62 along c.", "The heat capacity is 2.96 MJ/(m³ K). In displacements as large as classical thermal motion's, the cubic forces are 23% of the harmonic ones. The strongest bonds set that figure, which says little of a loosely held atom. Over all the modes, most of which carry little heat, the phonons' widths are on average 14.3% of their frequencies, and would be 5.7% without four-phonon scattering. Four-phonon collisions make 44% of the scattering of those that carry the heat.", "Half of the heat is carried by phonons below 120 cm⁻¹, and nine tenths below 434, in a spectrum that reaches 1003 and whose widest gap runs from 621 to 858. Half is carried by free paths of over 0.67 nm, in modes that hold 1.9% of the heat capacity. Half is carried by phonons that are faster than 2.2 km/s, and half by those that live longer than 0.33 ps. These medians follow whichever modes still carry the heat, so more scattering can raise them.", "By frequency, in steps of 100 cm⁻¹ from zero, the shares of the heat are 47, 24, 12, 6, 4 and 4%, with 4% above 600. By branch, counted from the lowest at each wavevector, the first 6 carry 14, 26, 3, 2, 0 and 1%, and the other 90 together 54%.", "These are the 8 modes with the largest shares of the heat on this mesh of 189 wavevectors, each with its number of equivalent wavevectors, its frequency, speed and lifetime, and their joint share: branch 2 at q = (0, 0, 1/7), ×2, 31 cm⁻¹, 4.5 km/s, 16 ps, 15.4%; branch 1 at q = (0, 0, 1/7), ×2, 31 cm⁻¹, 4.5 km/s, 6.2 ps, 6.0%; branch 2 at q = (0, 1/9, 0), ×2, 32 cm⁻¹, 4.4 km/s, 3.5 ps, 3.4%; branch 1 at q = (1/3, 0, 1/7), ×4, 34 cm⁻¹, 2.8 km/s, 2.2 ps, 2.1%; branch 2 at q = (1/3, 1/9, 0), ×4, 53 cm⁻¹, 3.6 km/s, 1.2 ps, 1.9%; branch 3 at q = (0, 0, 1/7), ×2, 48 cm⁻¹, 6.8 km/s, 0.77 ps, 1.7%; branch 2 at q = (1/3, 0, 0), ×2, 45 cm⁻¹, 4.1 km/s, 0.69 ps, 1.0%; branch 3 at q = (0, 1/9, 0), ×2, 45 cm⁻¹, 6.3 km/s, 0.46 ps, 0.9%. The modes nearest Γ also stand for the longer waves that the mesh misses, so their shares, and those of the lowest frequencies, depend on the mesh. The four-phonon rates are sampled at random, so the lifetime and share of a mode that is scattered mostly that way can be far off.", "It would be 45% higher without four-phonon scattering, the same with one isotope of each element, and the same by relaxation times, which treat every collision as resisting the flow. Tunnelling between modes gives 75% of it, or 1.0 W/(m K), which is left out of the shares of the heat above. Our own correction for the longest sound waves, which phono3py's mesh samples poorly, gives 3% of the conductivity. In grains of 100 nm, whose walls scatter every phonon, it is 1.30 W/(m K), or 97% as much. That includes 1.0 W/(m K) of tunnelling, which was calculated again with the walls' scattering added to the modes' widths. Of the heat in those grains, tunnelling aside, half is carried below 141 cm⁻¹ and nine tenths below 472, and the lowest three branches carry 36%. With tunnelling, the conductivity within such a grain is 1.19 W/(m K) along a, 1.19 along b and 1.53 along c. Tunnelling isn't calculated again for the mean values without four-phonon scattering and with one isotope of each element, but is held at 1.0 W/(m K).", "By the fitted force constants, the lowest optical mode at Γ is 59 cm⁻¹, with 72% of its kinetic energy on Na (59% on Na1 and 13% on Na2) and 15% on O; and the lowest mode of the waves that double the cell, at q = (1/2, 0, 0), is 43 cm⁻¹, moving the atoms mostly along b, with 41% of its kinetic energy on Na (26% on Na1 and 15% on Na2), 32% on O, 14% on Si and 13% on Mg. A mode can be low because its atoms are heavy, so these shares needn't show which atom is held most loosely.", "At 600 K its phonons are strongly damped. Heat then also shifts their frequencies, which is left out, and can change the value by a third or more. The widths and the four-phonon share may be too high, and the conductivity too low, since the crystal has stiff bonds, with phonons up to 1003 cm⁻¹, and where such bonds swing, as in a molecular ion, this method can overstate four-phonon scattering.", "A separate calculation of its harmonic spectrum, by frozen waves, found no imaginary mode at its own wavevectors."]}, "run_times": {"this_property": ["Drawing of randomly displaced supercells: 3 s on 4 vCPUs (AMD EPYC).", "r²SCAN single point, 70 runs: from 6 s (96 atoms, 3 k-points) to 57 s (160 atoms, 4 k-points) on 16 vCPUs, summing to 18 min.", "r²SCAN single point, 4 runs (96 atoms, 2 k-points): 19 to 20 s each on 4 vCPUs (Intel Xeon), summing to 79 s.", "r²SCAN DFPT permittivity and Born charges with their ground state (32 atoms, 36 k-points, further k-points of its own for the field's response): 26 s on 16 vCPUs (AMD EPYC).", "phono3py and FourPhonon, phonon Boltzmann transport with three-phonon scattering and randomly sampled four-phonon processes, after a fit of force constants to given forces (32 atoms, 189 three-phonon q-points): 9.8 min on 16 vCPUs (AMD EPYC).", "Together these used 7.5 vCPU-hours."]}}